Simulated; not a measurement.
{"formula": "FeNi8", "space_group": "I4/mmm", "property": "dilute substitutional solute", "of": {"solute": "Cu"}, "method": {"name": "r²SCAN supercell, relaxed in a fixed cell and corrected for its strain", "program": "dft", "known_error": "In pure non-magnetic metals, plain r²SCAN missed 22 measured heats of solution by 0.13 eV on average and up to 0.5, 32 changes of volume by 0.6 Å³ and up to 3.8, with transition metals' the worst, and 18 bindings with a vacancy by 0.07 eV and up to 0.2, and all three heats at saturation were 0.3 to 0.7 eV too high; no compound was checked; no magnet was checked in this functional."}, "notes": ["One atom of Cu took the place of one of Ni or Fe in a ferromagnetic supercell of 72 atoms that repeats every 10.2 Å, and the atoms were relaxed in the fixed cell. Each of three unlike sites was calculated.", "An element's sites are numbered in the order in which the structure lists them.", "The remaining notes are on the crystal's structure and ground state.", "r²SCAN can give a metal moments that are too large, or that the real one lacks, and can choose the wrong order."], "structure": {"cell": {"a": 7.401, "c": 3.489}, "sites": [["Fe", "2a", 0, 0, 0], ["Ni", "8h", 0.3339, 0.3339, 0], ["Ni", "8i", 0.3333, 0, 0]], "relaxed_in": "r²SCAN", "starting_structure": "a calculated one from the Alexandria database"}, "values": {"replaces": "Ni", "site": ["Ni", "8h", 0.3339, 0.3339, 0], "heat_of_solution_from_its_element_eV": 0.28, "chemical_potential_of_the_replaced_atom_for_that_heat_from_its_element_eV": 0.0, "heat_of_solution_at_saturation_eV": 0.28, "change_of_volume_Å3_per_solute_atom": 0.9}, "ground_state": {"method": "r²SCAN", "program": "dft", "energy_above_hull_meV_per_atom": 0, "magnetic_order": "ferromagnetic"}, "notes_on_the_results": {"notes": ["Its heat of solution on Ni1 is 0.28 eV, counted from fcc Cu (space group Fm-3m). That is for the growth of the host that favours the solute most, with a chemical potential, counted from the element at 0 K, of 0.00 eV for Ni, in equilibrium with solid FeNi₃ from the Materials Project. The heat would be 0.29 eV on Ni2 and 0.39 eV on Fe, in the growth that favours each. So those differences needn't be site preferences. The Cu prefers the site of Ni1 to that of Fe by 0.15 eV where the host is grown poorest in Ni, and the site of Ni1 to that of Fe by 0.11 eV where it is poorest in Fe. None of the compounds of Cu that were calculated would form first in that growth, so the heat at saturation is the same. The higher the heat at saturation, the less dissolves.", "With the Cu on Ni1, relaxing moves the nearest atoms: 10 Ni by 0.01 Å outwards on average; 2 Fe by 0.02 Å outwards. The Cu ends 0.03 Å off the site, and as nearest neighbours has 10 Ni at 2.48 Å and 2 Fe at 2.51 Å. By the cell's stress and the host's bulk modulus, each atom of Cu would swell the crystal by 0.9 Å³, or 8% of a mean atom's volume. The Cu has next to no moment. It changes the crystal's net moment by −0.88 μB.", "On Ni2 the Cu would change the volume by +1.0 Å³, and has 11 Ni at 2.46 to 2.48 Å and 1 Fe at 2.51 Å. On Fe it would change the volume by −0.2 Å³, and has 12 Ni at 2.47 Å.", "No site between the atoms was calculated. Each cell was relaxed again after the Cu had been pushed 0.3 Å off its place, so that no symmetry could hold it. That gained no more than 0.02 eV. A lower form may still have been missed. Zero-point motion and the entropy of vibrations are left out."]}, "run_times": {"this_property": ["Choice of a supercell: 3 s on 16 vCPUs (AMD EPYC).", "r²SCAN single point (9 atoms, 1,536 k-points, spin-polarised): 30 s on 4 vCPUs (AMD EPYC 9R45).", "r²SCAN single point, 11 runs (spin-polarised): from 20 s (9 atoms, 1,536 k-points) to 12 min (72 atoms, 192 k-points) on 16 vCPUs (Intel Xeon), summing to 44 min.", "r²SCAN relaxation in a fixed cell, 9 runs (72 atoms, 3×3×3 k-mesh, spin-polarised): from 80 s (4 steps) to 8.1 min (5 steps) on 16 vCPUs (Intel Xeon), summing to 40 min.", "Together these used 23 vCPU-hours.", "Its runs, timed or not, include those on the perfect crystal, but not any shared ones behind its elements' energies and its competing phases."]}}